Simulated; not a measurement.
{"formula": "Ag2CdSnTe3S", "space_group": "Cm", "property": "piezoelectric response", "method": {"name": "r²SCAN+rVV10, from the Berry phases and stresses of strained cells, the Born charges and the vibrations at Γ, at 0 K, with the response to a field in r²SCAN", "program": "dft", "known_error": "In our tests of r²SCAN on three crystals like wurtzite, d₃₃ was 2 to 20% from the measured one, and a soft crystal's coefficients, or those whose electrons' and atoms' parts largely cancel, can be much further off."}, "notes": ["The coefficients are the independent ones of one domain, in Voigt's notation, with x along a and y in the plane of a and b. e is for a held strain, and d for a free crystal.", "The values leave out spin–orbit coupling.", "The remaining notes are on the crystal's structure and ground state.", "The ground state's two gaps alone don't show whether spin–orbit coupling has inverted the bands.", "r²SCAN+rVV10 puts Cu's and Ag's filled d levels too high, so such a compound's gap is typically 0.6 to 1.1 eV too narrow, and can close."], "caution": "Some of these results are doubtful; see the notes after them.", "values": {"largest_longitudinal_e_C_per_m2": null, "largest_longitudinal_d_pC_per_N": null, "largest_shear_d_pC_per_N": null, "size_of_hydrostatic_d_pC_per_N": null, "largest_longitudinal_g_mV_m_per_N": null, "largest_thickness_coupling_k2_percent": null, "largest_shear_thickness_coupling_k2_percent": null, "largest_clamped_film_e31f_C_per_m2": null, "largest_harvesting_figure_GPa": null, "e_C_per_m2": null, "d_pC_per_N": null}, "structure": {"cell": {"a": 8.717, "b": 8.92, "c": 7.634, "beta": 124.19}, "sites": [["Ag", "4b", 0, 0.2223, 0], ["Cd", "2a", 0.4851, 0, 0.4593], ["Sn", "2a", 0.0106, 0, 0.4704], ["Te", "2a", 0.6248, 0, 0.2001], ["Te", "4b", 0.1201, 0.2478, 0.7316], ["S", "2a", 0.1262, 0, 0.2415]], "relaxed_in": "r²SCAN+rVV10", "starting_structure": "a calculated one from the Open Quantum Materials Database"}, "ground_state": {"method": "r²SCAN+rVV10", "program": "dft", "energy_above_hull_meV_per_atom": 53, "magnetic_order": "none"}, "notes_on_the_results": {"notes": ["The numbers that follow are only as calculated, and are too unsure to count as results. In r²SCAN+rVV10 the least direct gap is only 0.26 eV, under our limit of 0.3 eV, below which the response to a field may not be converged.", "Piezoelectric stress coefficients, with x along a and y in the plane of a and b: e₁₁ = 0.03, e₁₂ = −0.02, e₁₃ = 0.04, e₁₅ = −0.13, e₂₄ = 0.11, e₂₆ = 0.05, e₃₁ = −0.15, e₃₂ = 0.16, e₃₃ = −0.03 and e₃₅ = 0.00 C/m².", "Elastic constants, with the atoms free and no field: C₁₁ = 65.7, C₁₂ = 29.2, C₁₃ = 39.0, C₂₂ = 70.2, C₂₃ = 41.9, C₃₃ = 56.1, C₄₄ = 16.7, C₅₅ = 19.0, C₆₆ = 7.1, C₁₅ = −0.9, C₂₅ = 0.7, C₃₅ = −0.1 and C₄₆ = −0.3 GPa.", "The longitudinal e is largest in size along (x, y, z) = (−0.80, 0.00, 0.59), at −0.19 C/m². Of that, +0.71 comes from the electrons with the atoms held, and −0.90 from the atoms' shifts.", "A plate's most nearly longitudinal thickness vibration has a coupling k² of up to 0.5%, with the plate's normal along (x, y, z) = (−0.80, 0.00, 0.60). Along it, the static permittivity with the cell held is 13.1, and the stiffness against stretching is 71 GPa. A shear thickness vibration's k² is up to 1.0%, with the normal along (x, y, z) = (−0.46, 0.55, 0.69). Its motion is along (x, y, z) = (0.74, 0.67, −0.06), with an e of 0.15 C/m² in size and a stiffness at zero field of 19.2 GPa. The static permittivity along that normal is 13.3.", "In a film that its substrate holds in the plane, the transverse coefficient e₃₁,f, which is the charge on its faces for a stretch in the plane, is up to 0.20 C/m² in size, with the film's normal along (x, y, z) = (−0.79, 0.00, 0.61). With that normal, e₃₁,f is +0.20 C/m² for a stretch along (x, y, z) = (0.00, 1.00, 0.00), against +0.11 for one across that. Of the +0.20, −0.57 comes from the electrons with the atoms held, and +0.77 from the atoms' shifts. The harvesting figure e₃₁,f²/ε is up to 0.4 GPa, with the normal along (x, y, z) = (−0.79, 0.00, 0.61), where the film's relative permittivity is 13.2.", "In size, the largest longitudinal d is 4.7 pC/N, along (x, y, z) = (−0.75, 0.00, 0.66). The largest voltage coefficient g of a plate with electrodes on its faces, which is d over the free crystal's permittivity, both along its normal, is 40.3 mV m/N, along (x, y, z) = (−0.74, 0.00, 0.67). The largest shear coefficient of any cut is 10.4 pC/N in size, with the field along b, and the shear in a plane that contains the field. The hydrostatic coefficient, which is the polarisation that an equal pressure on all sides gives, is 0.5 pC/N in size.", "The electrons' and the atoms' parts largely cancel, so e and the figures that follow from it are rough."]}, "run_times": {"this_property": ["r²SCAN+rVV10 finite-difference Γ-point phonons with their ground state (8 atoms, 144 k-points): 3.2 min on 16 vCPUs (AMD EPYC).", "r²SCAN DFPT permittivity and Born charges with their ground state (8 atoms, 144 k-points, 1,210-point k-mesh for the density and further k-points of its own for the field's response): 2.9 min on 16 vCPUs (AMD EPYC).", "r²SCAN+rVV10 single point with Berry-phase polarisation, 9 runs (8 atoms, 384 k-points): 66 s to 2.2 min each on 16 vCPUs (AMD EPYC), summing to 14 min.", "Together these used 5.3 vCPU-hours."]}}